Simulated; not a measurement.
{"formula": "MgHfZn3", "space_group": "Cmcm", "property": "plasma frequency and Fermi velocity", "method": {"name": "r²SCAN", "program": "The DFT code and BoltzTraP2 26.3.1", "known_error": "In our tests on 28 metals, its plasma frequencies missed the measured ones by 13% in the median and were mostly too high, most of all in the magnets Fe and FeSn, at 1.7 and 2.6 times the measured."}, "notes": ["BoltzTraP2 interpolated the bands from 312 irreducible k-points. The sums over the Fermi surface are at 300 K, without spin–orbit coupling. The plasma frequency is Drude's, unscreened. All electrons are taken to have one mean free path λ, which isn't calculated. Correlations that make electrons heavier are left out."], "values": {"plasma_frequency_eV": 4.02, "rms_fermi_velocity_1e5_m_per_s": 4.77, "resistivity_times_mean_free_path_1e-16_ohm_m2": 15.7, "lowest_plasma_frequency_eV": 2.8, "highest_plasma_frequency_eV": 5.09, "resistivity_times_mean_free_path_along_best_axis_1e-16_ohm_m2": 10.8, "resistivity_times_mean_free_path_along_worst_axis_1e-16_ohm_m2": 27.1}, "structure": {"cell": {"a": 3.121, "b": 25.218, "c": 4.305}, "sites": [["Mg", "4c", 0, 0.215, 0.25], ["Hf", "4c", 0, 0.9281, 0.25], ["Zn", "4c", 0, 0.3279, 0.25], ["Zn", "4c", 0, 0.5243, 0.25], ["Zn", "4c", 0, 0.6215, 0.25]], "relaxed_in": "r²SCAN", "starting_structure": "a calculated one from the Alexandria database"}, "ground_state": {"method": "r²SCAN", "program": "dft", "energy_above_hull_meV_per_atom": 32, "magnetic_order": "none"}, "notes_on_the_results": {"notes": ["The plasma frequency is 5.09 eV along a, 3.84 along c and 2.80 along b, with a root mean square of 4.02. On their own k-mesh, these sums have 0.46 states per eV and atom at the Fermi level.", "The resistivity times λ is 10.8 × 10⁻¹⁶ Ω m² along a, 16.2 along c and 27.1 along b, with a harmonic mean of 15.7."]}, "run_times": {"this_property": ["r²SCAN single point with band energies, 3 runs (10 atoms, 405 k-points): from 14 s (bands at 112 k-points) to 23 s (bands at 320 k-points) on 16 vCPUs (AMD EPYC), summing to 53 s.", "BoltzTraP2, band interpolation and Boltzmann transport, 2 runs (10 atoms): 7 s (7 bands, 112 irreducible k-points) and 7 s (8 bands, 312 irreducible k-points) on 4 vCPUs (AMD EPYC).", "Together these used 15 vCPU-minutes."]}}